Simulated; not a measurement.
{"formula": "PuBr2Cl2", "space_group": "Cmmm", "property": "magnetic ordering temperature, exchange couplings and magnons", "method": {"name": "r²SCAN+rVV10 fit to collinear orders' energies, with a classical Monte Carlo", "program": "The DFT code and UppASD 6.0.2", "known_error": "Our tests had too few crystals with such spins to give its error."}, "notes": ["These values belong to the calculated collinear order, which may well not be the real one, and another order would have others.", "The couplings are from the energies of collinear orders, with the relaxed crystal held. 14 runs were made, in cells of up to 20 atoms. The k-meshes have 32 to 64 points.", "The Curie–Weiss temperature is much rougher than an ordering temperature, and can have the wrong sign where couplings compete.", "With the same couplings, quantum spins S would have mean-field and Curie–Weiss temperatures (S + 1)/S times as large as these classical ones.", "The remaining notes are on the crystal's structure and ground state.", "A partly filled 5f shell has several states in r²SCAN, and a calculation can end in one that is up to 0.1 eV per atom above the lowest, with another gap and another ranking of the magnetic orders.", "r²SCAN puts the filled 5f levels of plutonium too high and the empty ones too low, so the real gap may be much wider than r²SCAN's, as it was by 1.5 to 2 eV in our tests of three dioxides.", "With spin–orbit coupling a gap in r²SCAN+rVV10 is usually too narrow, so it needn't be nearer the real one than the gap without.", "r²SCAN+rVV10 can choose the wrong magnetic order, or give one to a crystal that really has none."], "caution": "The crystal's structure or ground state is in some doubt; see the notes after the results.", "structure": {"cell": {"a": 8.383, "b": 8.68, "c": 4.31}, "sites": [["Pu", "2a", 0, 0, 0], ["Br", "4h", 0.2192, 0, 0.5], ["Cl", "4i", 0, 0.2877, 0]], "relaxed_in": "r²SCAN+rVV10", "starting_structure": "a calculated one from the Open Quantum Materials Database"}, "values": {"curie_temperature_K": null}, "ground_state": {"method": "r²SCAN+rVV10", "program": "dft", "energy_above_hull_meV_per_atom": 64, "magnetic_order": "ferromagnetic", "kind_of_order_is_decided_in_this_method": false}, "notes_on_the_results": {"notes": ["Because of the f moments of Pu, none of the figures below is given as a value.", "They are fitted to E = −Σ J e·e over pairs of unit vectors, so a positive J favours parallel spins. There are 6 couplings, out to 8.7 Å, which take in those of longer bonds. Of the couplings, 1 is too small to tell from none, and taken as none. The fit misses the energies by 0.00 meV per spin, where those energies span 3.1 meV per spin. The spins are Pu 4.0 μB, by the orders' net moments. Spin–orbit coupling is left out, and the functional describes the f moments of Pu badly, so what follows may be far from the truth.", "The chief couplings in meV, each with the first atom's number of such neighbours: Pu–Pu +1.38 (2 at 4.31 Å), +0.08 (4 at 6.03 Å), +0.01 (8 at 7.42 Å), +0.05 (2 at 8.62 Å), +0.08 (2 at 8.68 Å).", "All of one atom's couplings add up to: Pu +3.43 meV.", "In the model this order is stable against every small turn, so no spiral, canting or other order lies lower.", "In a classical Monte Carlo (UppASD) it orders at 6.9 K, against 13 K in mean field. The Curie–Weiss temperature is +13 K for these classical spins.", "Magnons, by UppASD's linear spin-wave theory without anisotropy: their band is 3.1 meV wide, and the stiffness D of ħω = Dq² is 5.1 meV Å², the geometric mean of three principal values that run from 1.8 to 15. That is an exchange stiffness A of 0.05 pJ/m.", "The remaining notes are on the crystal's structure and ground state.", "The crystal's relaxation began in space group Immm with 10 atoms in the primitive cell, and ended within 0.03 Å of the higher symmetry of space group Cmmm.", "The ground state's moments on plutonium are the spins alone, without the orbital moments that spin–orbit coupling brings. The real moments on plutonium, and their order, may be quite different, or they may vanish.", "The magnetic order is undecided, since the lowest states are too close to rank with confidence.", "The gap depends on the order: in r²SCAN+rVV10 and on the same k-points, another state, with opposed spins and no net moment, has a gap that is 0.09 eV wider."]}, "run_times": {"this_property": ["r²SCAN+rVV10 single point, 12 runs (20 atoms, spin-polarised): from 35 s (36 k-points) to 2.7 min (32 k-points) on 16 vCPUs (Intel Xeon), summing to 14 min.", "r²SCAN+rVV10 single point, 2 runs (10 atoms, 4×4×4 k-mesh, spin-polarised): 2.0 to 2.9 min each on 4 vCPUs (Intel Xeon).", "UppASD, classical Heisenberg Monte Carlo temperature scan with the model's ground state and spin waves (2 spins and 18 couplings per cell, supercells of some thousands of spins): 15 s on 16 vCPUs (Intel Xeon).", "Together these used 4.1 vCPU-hours."]}}